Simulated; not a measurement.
{"material": "amorphous Sc₀.₇Mg₀.₃O₁.₃₅ on GaN", "family": "amorphous insulators on GaN and silicon carbide", "design": {"channel": "GaN", "host": "Sc", "guest": "Mg", "share": 0.3, "nitrogen": 0}, "what": "one cell of amorphous Sc₀.₇Mg₀.₃O₁.₃₅", "formula": "Mg14Sc34O65", "method": "Quenched from the melt with the learned potential PET-MAD, which also gave the vibrations, and relaxed with its cell in r²SCAN (our DFT code). The gap with vibrations is from one snapshot, so its difference from the gap at rest is noisy. A gap is at Γ. It passes over one filled level for every 20 anions, and up to as many empty ones that are spread over fewer than ten atoms. Our DFT code is version 0.2.0, and VASP is version 6.6.1, in our patched build r10. PET-MAD gives forces in two ways, as the gradient of its energy and by a quicker direct prediction, which needn't agree with it. This cell was quenched with the gradient, and the glasses in the method's own check against measurements with the direct forces. The optical permittivity is from r²SCAN in VASP.", "check_against_measurements": {"summary": "Barriers for holes were compared with 18 photoemission values from three groups, mostly of simple oxides on GaN. A change of insulator within one group's values was 0.63 eV off, against 1.03 eV for predicting no change, but among the metal oxides alone it was hardly better than predicting no change. Barriers for electrons failed the same check (1.6 eV off, no better than no change), and oxynitrides, the interface's own dipole and the other properties are unchecked.", "properties": {"barrier for holes": {"bar": "missed, with an error in a change of 0.63 eV, where 0.5 was allowed and predicting no change gives 1.03", "least_change_taken_as_resolved": "0.65 eV"}}, "failed": {"barrier for electrons": "an error in a change of 1.63 eV, against a bar of 0.50 and 1.60 for predicting no change"}}, "known_limit": "Against 12 measured cases on GaN and SiC, ten of this method's conduction edges were within about 0.8 eV, as often high as low. MgO's was about 3 eV too low, and that of an oxide of Al and Ti 1.5 eV too high. So a change in the barrier for electrons between insulators was no better than predicting none.", "caveats": ["By our own rule, a cell is partly crystallised if its cations' strongest Bragg peak is over half a perfect crystal's. Glassy ones have 0.15 to 0.4 of it, and some lie between.", "The hybrid's gaps of these glasses can miss those of real films by about 2 eV either way. Silica's is 9.9 eV against a measured 8.9 (Afanas'ev and Stesmans, 2000), and MgO's barriers on GaN are 2.3 eV for holes and 0.1 for electrons, against a measured 1.2 and 2.8 (Supardan and colleagues, 2019)."], "quench_ps": 14.4, "partly_crystallised": false, "density_g_cm3": 3.491, "optical_permittivity_zz": 3.883, "gap_ev": {"r2scan": 4.466, "hse06": 5.556, "dielectric_dependent_pbe0": 6.367, "dielectric_dependent_pbe0_with_vibrations": 6.066}, "cations": {"Mg": {"anions_around": 4.714, "median_bond_angstrom": 2.014}, "Sc": {"anions_around": 5.735, "median_bond_angstrom": 2.103}}, "largest_force_left_ev_angstrom": 0.031, "structure_from_learned_potential": {"lattice_angstrom": [[11.178, 0.0, 0.0], [0.0, 11.178, 0.0], [0.0, 0.0, 11.178]], "sites_fractional": [["Sc", 0.949, 0.8488, 0.2851], ["Mg", 0.177, 0.778, 0.156], ["Mg", 0.9298, 0.2118, 0.6366], ["Mg", 0.2131, 0.1802, 0.1569], ["Sc", 0.9785, 0.3272, 0.1067], ["O", 0.4438, 0.5775, 0.7035], ["O", 0.8545, 0.9971, 0.2266], ["O", 0.6217, 0.1758, 0.901], ["Sc", 0.2991, 0.0103, 0.9325], ["Sc", 0.516, 0.7187, 0.7903], ["O", 0.5116, 0.8147, 0.6316], ["O", 0.9277, 0.8097, 0.7689], ["Sc", 0.0315, 0.1553, 0.8873], ["O", 0.1946, 0.6043, 0.1127], ["O", 0.0146, 0.4827, 0.4233], ["O", 0.8819, 0.773, 0.4748], ["O", 0.6938, 0.6856, 0.8062], ["O", 0.4715, 0.5545, 0.2255], ["O", 0.6035, 0.7832, 0.4111], ["Mg", 0.7456, 0.6863, 0.3969], ["O", 0.6314, 0.4386, 0.8012], ["Sc", 0.5192, 0.6624, 0.5227], ["Mg", 0.9975, 0.4452, 0.7078], ["Mg", 0.8995, 0.994, 0.0562], ["Sc", 0.2324, 0.7992, 0.4308], ["O", 0.6956, 0.6103, 0.5606], ["Sc", 0.3318, 0.4789, 0.1432], ["O", 0.3397, 0.299, 0.1184], ["O", 0.745, 0.5339, 0.3033], ["Mg", 0.2742, 0.3026, 0.9512], ["O", 0.0796, 0.2485, 0.2435], ["Sc", 0.5907, 0.0106, 0.9867], ["Sc", 0.3791, 0.1022, 0.4315], ["O", 0.4965, 0.2444, 0.3719], ["O", 0.9059, 0.6146, 0.9743], ["O", 0.8387, 0.2735, 0.2347], ["O", 0.0871, 0.7188, 0.3358], ["Sc", 0.8404, 0.971, 0.793], ["O", 0.6424, 0.0953, 0.1448], ["Sc", 0.8648, 0.4069, 0.351], ["O", 0.9252, 0.1685, 0.0349], ["Sc", 0.7456, 0.5437, 0.9075], ["O", 0.2381, 0.448, 0.3009], ["Sc", 0.6777, 0.4358, 0.6096], ["Sc", 0.1429, 0.5314, 0.9415], ["O", 0.2721, 0.961, 0.5093], ["O", 0.0087, 0.8312, 0.1148], ["O", 0.1383, 0.751, 0.5956], ["O", 0.0961, 0.3609, 0.9771], ["Sc", 0.2331, 0.325, 0.6707], ["Sc", 0.5445, 0.6862, 0.1182], ["O", 0.7168, 0.347, 0.4465], ["O", 0.3311, 0.7727, 0.7688], ["O", 0.165, 0.4947, 0.7609], ["O", 0.3229, 0.4775, 0.9525], ["O", 0.5137, 0.9974, 0.3465], ["Sc", 0.1348, 0.3358, 0.4102], ["Sc", 0.3646, 0.9288, 0.6779], ["O", 0.4662, 0.6892, 0.9622], ["O", 0.3366, 0.6671, 0.4935], ["O", 0.6291, 0.2492, 0.6519], ["O", 0.5609, 0.8673, 0.1347], ["O", 0.8394, 0.3684, 0.6782], ["O", 0.3041, 0.8136, 0.273], ["O", 0.8635, 0.1514, 0.789], ["Sc", 0.6777, 0.9496, 0.2578], ["Sc", 0.3979, 0.9392, 0.1969], ["O", 0.28, 0.8741, 0.0439], ["Mg", 0.874, 0.9494, 0.5187], ["Sc", 0.745, 0.2843, 0.8178], ["Sc", 0.1127, 0.0694, 0.5175], ["O", 0.7573, 0.9466, 0.9504], ["O", 0.228, 0.447, 0.5458], ["O", 0.5129, 0.4858, 0.4698], ["O", 0.9906, 0.2208, 0.468], ["O", 0.2235, 0.9963, 0.7622], ["O", 0.194, 0.1451, 0.981], ["Mg", 0.9398, 0.1357, 0.3091], ["Sc", 0.5896, 0.43, 0.3159], ["Sc", 0.4761, 0.1964, 0.1878], ["Sc", 0.7301, 0.2459, 0.0928], ["O", 0.7924, 0.7648, 0.2413], ["O", 0.0014, 0.9754, 0.902], ["O", 0.9553, 0.4879, 0.1941], ["Sc", 0.6331, 0.1908, 0.4785], ["O", 0.681, 0.5929, 0.0624], ["O", 0.8022, 0.3688, 0.9706], ["O", 0.5918, 0.3323, 0.1611], ["O", 0.1345, 0.7087, 0.8923], ["O", 0.2388, 0.2098, 0.5117], ["O", 0.9904, 0.0175, 0.6349], ["Sc", 0.262, 0.628, 0.6692], ["Mg", 0.3003, 0.738, 0.9384], ["Mg", 0.1018, 0.5554, 0.2638], ["Sc", 0.6035, 0.9252, 0.522], ["O", 0.3735, 0.2865, 0.7901], ["O", 0.0211, 0.9822, 0.3927], ["O", 0.7339, 0.0418, 0.4415], ["O", 0.0744, 0.2685, 0.7248], ["O", 0.9322, 0.5952, 0.6526], ["O", 0.3136, 0.0934, 0.2663], ["Mg", 0.454, 0.4514, 0.8286], ["Mg", 0.3439, 0.5022, 0.4281], ["O", 0.7467, 0.9066, 0.6426], ["O", 0.4891, 0.068, 0.5866], ["Mg", 0.0869, 0.8841, 0.7274], ["Sc", 0.8329, 0.6144, 0.1498], ["Sc", 0.9816, 0.774, 0.9384], ["Sc", 0.5081, 0.1624, 0.7556], ["Sc", 0.8031, 0.7223, 0.6685], ["Sc", 0.0126, 0.651, 0.5088], ["O", 0.464, 0.9964, 0.8296], ["O", 0.4258, 0.0672, 0.0585]]}, "structure_after_r2scan": {"lattice_angstrom": [[11.233, 0.159, -0.13], [0.159, 11.136, 0.141], [-0.13, 0.141, 11.067]], "sites_fractional": [["Sc", 0.9501, 0.8473, 0.2915], ["Mg", 0.1775, 0.7825, 0.1512], ["Mg", 0.9253, 0.2131, 0.634], ["Mg", 0.2102, 0.1879, 0.1515], ["Sc", 0.9719, 0.3317, 0.0998], ["O", 0.4475, 0.5738, 0.7003], ["O", 0.8563, 0.9986, 0.2322], ["O", 0.6223, 0.1735, 0.9002], ["Sc", 0.3022, 0.0128, 0.9297], ["Sc", 0.5164, 0.7129, 0.7879], ["O", 0.5106, 0.8138, 0.628], ["O", 0.9253, 0.8089, 0.7695], ["Sc", 0.0324, 0.1459, 0.8844], ["O", 0.1921, 0.6089, 0.1095], ["O", 0.0164, 0.4783, 0.4315], ["O", 0.881, 0.7735, 0.476], ["O", 0.6949, 0.6851, 0.8078], ["O", 0.4709, 0.5567, 0.2234], ["O", 0.6048, 0.7883, 0.4055], ["Mg", 0.7464, 0.6854, 0.3988], ["O", 0.632, 0.4403, 0.8052], ["Sc", 0.5181, 0.6681, 0.5144], ["Mg", 0.9929, 0.4396, 0.7102], ["Mg", 0.9028, 0.9924, 0.0599], ["Sc", 0.2232, 0.8046, 0.4311], ["O", 0.6937, 0.6132, 0.5618], ["Sc", 0.3309, 0.4817, 0.1405], ["O", 0.3391, 0.3018, 0.1148], ["O", 0.7472, 0.5331, 0.3072], ["Mg", 0.2703, 0.3099, 0.9474], ["O", 0.0809, 0.2516, 0.2445], ["Sc", 0.5925, 0.0059, 0.9884], ["Sc", 0.3744, 0.1051, 0.4295], ["O", 0.4904, 0.2483, 0.3712], ["O", 0.9122, 0.6101, 0.9777], ["O", 0.8394, 0.2738, 0.2331], ["O", 0.0851, 0.7144, 0.3393], ["Sc", 0.8411, 0.9722, 0.7904], ["O", 0.6426, 0.0934, 0.1447], ["Sc", 0.8688, 0.3978, 0.3581], ["O", 0.9394, 0.1636, 0.039], ["Sc", 0.7505, 0.5413, 0.9098], ["O", 0.2401, 0.4468, 0.2995], ["Sc", 0.6684, 0.4384, 0.6069], ["Sc", 0.1372, 0.5395, 0.9363], ["O", 0.2745, 0.9623, 0.5098], ["O", 0.0066, 0.8325, 0.118], ["O", 0.1378, 0.7472, 0.5962], ["O", 0.0964, 0.3714, 0.981], ["Sc", 0.2309, 0.325, 0.6715], ["Sc", 0.549, 0.6858, 0.1179], ["O", 0.7163, 0.3422, 0.4465], ["O", 0.3314, 0.7693, 0.7637], ["O", 0.1614, 0.4929, 0.7576], ["O", 0.3202, 0.4862, 0.9481], ["O", 0.5116, 0.0025, 0.3427], ["Sc", 0.1361, 0.3339, 0.4062], ["Sc", 0.3647, 0.9287, 0.677], ["O", 0.4686, 0.6866, 0.9616], ["O", 0.3361, 0.6684, 0.4876], ["O", 0.624, 0.2525, 0.6536], ["O", 0.5618, 0.8669, 0.1347], ["O", 0.8342, 0.3697, 0.6775], ["O", 0.2962, 0.8212, 0.2743], ["O", 0.8631, 0.1522, 0.7903], ["Sc", 0.6795, 0.9474, 0.2615], ["Sc", 0.3972, 0.9397, 0.1979], ["O", 0.2839, 0.8728, 0.0396], ["Mg", 0.873, 0.9499, 0.5201], ["Sc", 0.7426, 0.2838, 0.8171], ["Sc", 0.1133, 0.0671, 0.5327], ["O", 0.7623, 0.9445, 0.9529], ["O", 0.2401, 0.4509, 0.548], ["O", 0.5193, 0.4876, 0.469], ["O", 0.9871, 0.2236, 0.465], ["O", 0.2189, 0.996, 0.7565], ["O", 0.1966, 0.1495, 0.9745], ["Mg", 0.9476, 0.1352, 0.306], ["Sc", 0.5942, 0.4306, 0.3126], ["Sc", 0.4755, 0.1944, 0.1873], ["Sc", 0.7276, 0.2432, 0.0957], ["O", 0.7938, 0.7663, 0.2429], ["O", 0.0024, 0.9697, 0.9037], ["O", 0.956, 0.4851, 0.2012], ["Sc", 0.6281, 0.1914, 0.48], ["O", 0.6859, 0.5907, 0.064], ["O", 0.8068, 0.3637, 0.9739], ["O", 0.59, 0.3311, 0.1599], ["O", 0.1313, 0.721, 0.8859], ["O", 0.2361, 0.2093, 0.5147], ["O", 0.9823, 0.0201, 0.639], ["Sc", 0.2671, 0.6193, 0.6614], ["Mg", 0.3011, 0.7348, 0.9355], ["Mg", 0.1026, 0.5564, 0.2618], ["Sc", 0.6013, 0.9274, 0.521], ["O", 0.3731, 0.2886, 0.7919], ["O", 0.0308, 0.9757, 0.4012], ["O", 0.729, 0.0411, 0.4396], ["O", 0.0722, 0.2668, 0.7219], ["O", 0.9314, 0.5947, 0.6574], ["O", 0.3112, 0.095, 0.262], ["Mg", 0.4558, 0.4499, 0.8322], ["Mg", 0.349, 0.501, 0.4253], ["O", 0.7443, 0.9083, 0.6425], ["O", 0.4899, 0.0703, 0.5849], ["Mg", 0.0949, 0.8629, 0.7408], ["Sc", 0.8353, 0.6147, 0.155], ["Sc", 0.9752, 0.7756, 0.9422], ["Sc", 0.507, 0.1631, 0.7551], ["Sc", 0.8018, 0.7229, 0.6698], ["Sc", 0.0131, 0.6468, 0.513], ["O", 0.4633, 0.9957, 0.8285], ["O", 0.4272, 0.0674, 0.0567]]}, "run_times": ["r²SCAN and HSE06 on the channel's crystal in our DFT code (4 atoms): 11 s on 16 vCPUs (Intel Xeon).", "melt and quench of the insulator on the channel with PET-MAD, 10 runs (297 atoms): 873 to 1,787 s each on 16 vCPUs (AMD EPYC, Intel Xeon).", "r²SCAN relaxation of the stack in our DFT code, 10 runs (387 atoms): 473 to 707 s each on 16 vCPUs (Intel Xeon).", "melt, quench and vibrations of the glass with PET-MAD, on its energy's gradient, 6 runs (113 atoms): 3,272 to 5,153 s each on 4 vCPUs (AMD EPYC, Intel Xeon).", "r²SCAN relaxation of the glass in our DFT code, 6 runs (113 atoms): 91 to 219 s each on 16 vCPUs (AMD EPYC).", "levels of the glass in our DFT code, once with HSE06 and twice with dielectric-dependent PBE0, 6 runs (113 atoms): 243 to 772 s each on 16 vCPUs (AMD EPYC, Intel Xeon)."]}